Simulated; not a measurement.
{"formula": "ZrP", "space_group": "Fm-3m", "property": "plasma frequency and Fermi velocity", "method": {"name": "r²SCAN", "program": "The DFT code and BoltzTraP2 26.3.1", "known_error": "In our tests on 28 metals, its plasma frequencies missed the measured ones by 13% in the median and were mostly too high, most of all in the magnets Fe and FeSn, at 1.7 and 2.6 times the measured."}, "notes": ["BoltzTraP2 interpolated the bands from 455 irreducible k-points. The sums over the Fermi surface are at 300 K, without spin–orbit coupling. The plasma frequency is Drude's, unscreened. All electrons are taken to have one mean free path λ, which isn't calculated. Correlations that make electrons heavier are left out.", "The remaining notes are on the crystal's structure and ground state.", "A real form can lie above another if it is made at high pressure or temperature. DFT can also misrank two forms, as r²SCAN puts rutile above anatase, and hcp Co above bcc."], "caution": "The crystal's structure or ground state is in some doubt; see the notes after the results.", "structure": {"cell": {"a": 5.292}, "sites": [["Zr", "4a", 0, 0, 0], ["P", "4b", 0.5, 0.5, 0.5]], "relaxed_in": "r²SCAN", "starting_structure": "a calculated one from the Materials Project"}, "values": {"plasma_frequency_eV": 6.72, "rms_fermi_velocity_1e5_m_per_s": 8.4, "resistivity_times_mean_free_path_1e-16_ohm_m2": 9.46}, "ground_state": {"method": "r²SCAN", "program": "dft", "energy_above_hull_meV_per_atom": 44, "magnetic_order": "none"}, "notes_on_the_results": {"notes": ["On their own k-mesh, these sums have 0.45 states per eV and atom at the Fermi level.", "The remaining notes are on the crystal's structure and ground state.", "The crystal lies 44 meV per atom above another structure of this formula, one from the Materials Project in space group P6_3/mmc."]}, "run_times": {"this_property": ["r²SCAN single point with band energies, 5 runs (2 atoms, 11×11×11 k-mesh): from 4 s (bands at 73 k-points) to 14 s (bands at 455 k-points) on 4 vCPUs, summing to 34 s.", "BoltzTraP2, band interpolation and Boltzmann transport, 3 runs (2 atoms, 5 bands): from 8 s (73 irreducible k-points) to 11 s (455 irreducible k-points) on 4 vCPUs (AMD EPYC), summing to 28 s.", "Together these used 4.1 vCPU-minutes."]}}